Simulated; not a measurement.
{"formula": "Y4RhTe2S", "space_group": "P2/m", "property": "electric field gradients and quadrupole couplings", "method": {"name": "r²SCAN+rVV10", "program": "dft", "known_error": "In our tests on 74 crystals, 83 quadrupole couplings of various elements lay typically 10% from the measured ones, and within 25% four times in five, though small ones can be far off."}, "notes": ["The gradients are for atoms at rest. Vzz is the tensor's principal value of largest size. A coupling is the size of eQVzz/h, for the isotope's tabulated quadrupole moment Q (Stone, IAEA, INDC(NDS)-0833, 2021). A site's number counts its element's sites in the structure's order.", "Spin–orbit coupling is left out, which can move the gradients at and beside Te. In our tests it moved some heavy elements' by next to nothing, and Bi's in Bi₂Se₃ by over half."], "caution": "Some of these results are doubtful; see the notes after them.", "values": {"sites": {"Y1": {"Vzz_1e21_V_per_m2": -3.46, "asymmetry": 0.17}, "Y2": {"Vzz_1e21_V_per_m2": 1.93, "asymmetry": 0.83}, "Rh": {"Vzz_1e21_V_per_m2": -11.2, "asymmetry": 0.25}, "Te1": {"Vzz_1e21_V_per_m2": 6.02, "asymmetry": 0.07}, "Te2": {"Vzz_1e21_V_per_m2": 8.96, "asymmetry": 0.55}, "S": {"Vzz_1e21_V_per_m2": -0.95, "asymmetry": 0.41, "Vzz_axis": "towards a neighbouring Y", "isotope": "33S", "quadrupole_coupling_size_MHz": 1.59, "highest_NQR_line_MHz": 0.817}}}, "structure": {"cell": {"a": 7.249, "b": 4.071, "c": 7.402, "beta": 108.87}, "sites": [["Y", "2m", 0.2581, 0, 0.7866], ["Y", "2n", 0.2246, 0.5, 0.2055], ["Rh", "1a", 0, 0, 0], ["Te", "1f", 0, 0.5, 0.5], ["Te", "1g", 0.5, 0, 0.5], ["S", "1e", 0.5, 0.5, 0]], "relaxed_in": "r²SCAN+rVV10", "starting_structure": "a calculated one from the Alexandria database"}, "ground_state": {"method": "r²SCAN+rVV10", "program": "dft", "energy_above_hull_meV_per_atom": 54, "magnetic_order": "none"}, "notes_on_the_results": {"notes": ["By Löwdin's projections, S's p orbital along the axis of Vzz holds 1.59 electrons, and the two across it 1.59 each on average. These counts move charge from anions to cations, so they compare only between sites with like neighbours, and to about 0.03 electron. In our tests an imbalance of under 0.2 electron followed the gradient poorly.", "At Y1, Y2, Rh, Te1 and Te2, a coarser mesh of k-points may change the gradient by up to a quarter, or by 0.04 × 10²¹ V/m² where it is small.", "Where the asymmetry is near 1, Vzz's sign and axis say little."]}, "run_times": {"this_property": ["r²SCAN+rVV10 single point with electric field gradients, 2 runs (8 atoms): 23 s (972 k-points) and 37 s (1,936 k-points) on 16 vCPUs (AMD EPYC).", "r²SCAN+rVV10 single point (8 atoms, 420 k-points): 14 s on 16 vCPUs (AMD EPYC).", "Together these used 20 vCPU-minutes."]}}